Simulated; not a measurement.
{"formula": "Gd(SO4)Cl", "space_group": "P2_1/c", "property": "orbital make-up of the electronic states", "method": {"name": "r²SCAN, with Löwdin's projections of the states", "program": "our DFT code", "known_error": "In our tests on 61 crystals, our DFT code and VASP agreed within 0.05 eV on a centre and 1 point on a share nine times in ten, but another choice of orbitals often changes a share by 10 to 60% of itself, and typically moves a centre by 0.1 eV, or by 0.3 for an early metal's d and 0.7 for a metal's p."}, "notes": ["Our DFT code projects the states on free atoms' orbitals, made orthogonal by Löwdin's method, and our own script averages over energy, so counts and shares are approximate.", "A shell's centre is the mean energy of the middle 80% of its filled states, over all its element's atoms, and its marks are the means around their 10% and 90% points. Its count includes its share of the bonds, so a formally empty shell has one too.", "What a shell has below the lowest energy that is counted, as in the 2s bands of N, O and F, is left out, so its count can be short.", "r²SCAN puts Gd's filled 4f states about 3 eV too high, and its empty ones too low.", "Energies are from the valence-band top, and states are counted down to −12 eV. A shell may have gaps between its marks, so its centre is a mean and needn't be a level. Weight in a distant band can pull a mark far out, and the centre too.", "The shares of the highest filled and the lowest empty state are means over any states that are degenerate with them. Those within 0.3 eV can differ, since a flatter band nearby can outweigh that state.", "The rest of the states lies in shells that aren't named, such as most elements' outer s, or in no orbital, as between the atoms. Most metals' empty p shells aren't projected on, so their neighbours' counts and shares take in part of that weight.", "The d shell of Gd is wide enough to take in part of the neighbours' states, so its weight in the filled states can be too high.", "These states are calculated without spin–orbit coupling, which would split Gd 4f.", "The remaining notes are on the crystal's structure and ground state.", "The gap in r²SCAN is typically 20 to 30% too narrow, by our tests.", "r²SCAN can choose the wrong magnetic order, or give one to a crystal that really has none."], "caution": "The crystal's structure or ground state is in some doubt; see the notes after the results.", "structure": {"cell": {"a": 9.469, "b": 6.579, "c": 6.811, "beta": 104.99}, "sites": [["Gd", "4e", 0.2363, 0.0967, 0.1737], ["S", "4e", 0.3571, 0.5597, 0.2089], ["Cl", "4e", 0.0302, 0.1367, 0.8058], ["O", "4e", 0.2796, 0.0721, 0.5323], ["O", "4e", 0.281, 0.7458, 0.6961], ["O", "4e", 0.3462, 0.0579, 0.889], ["O", "4e", 0.4919, 0.0896, 0.2972]], "relaxed_in": "r²SCAN", "starting_structure": "a calculated one from the Materials Project"}, "values": {"filled_shells": {"Gd 5d": {"electrons_per_atom": 1.2, "centre_eV": -4.02, "lower_mark_eV": -8.2, "upper_mark_eV": -1.4}, "Gd 4f": {"electrons_per_atom": 7.1, "centre_eV": -3.61, "lower_mark_eV": -3.9, "upper_mark_eV": -3.3}, "S 3p": {"electrons_per_atom": 1.2, "centre_eV": -7.05, "lower_mark_eV": -7.5, "upper_mark_eV": -4.5}, "Cl 3p": {"electrons_per_atom": 5.5, "centre_eV": -1.52, "lower_mark_eV": -2.9, "upper_mark_eV": -0.4}, "O 2p": {"electrons_per_atom": 4.8, "centre_eV": -3.69, "lower_mark_eV": -7.6, "upper_mark_eV": -1.1}}, "shares_within_0.3_eV_of_the_valence_band_top_percent": {"Cl 3p": 86, "O 2p": 12, "Gd 5d": 1, "the rest": 1}, "shares_within_0.3_eV_of_the_conduction_band_bottom_percent": {"Gd 4f": 98, "the rest": 1}, "shares_of_the_highest_filled_state_percent": {"Cl 3p": 88, "O 2p": 11, "the rest": 1}, "shares_of_the_lowest_empty_state_percent": {"Gd 4f": 99, "the rest": 1}}, "ground_state": {"method": "r²SCAN", "program": "our DFT code", "energy_above_hull_meV_per_atom": 0, "magnetic_order": "antiferromagnetic", "kind_of_order_is_decided_in_this_method": false}, "notes_on_the_results": {"notes": ["The remaining notes are on the crystal's structure and ground state.", "The magnetic order is undecided, since the lowest states are too close to rank with confidence.", "The gap depends on the order: in r²SCAN and on the same k-points, another state, with a net moment of 3.5 μB per formula unit, has a gap that is 0.05 eV narrower."]}, "run_times": {"this_property": ["Our DFT code, r²SCAN single point with density of states (28 atoms, 48 k-points, 486-point k-mesh for the density of states, spin-polarised): 3.5 min on 16 vCPUs (AMD EPYC)."]}}